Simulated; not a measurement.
{"series": "Exchange of hydroxide, oxide or water for HF, to give M(VI) with 6 × fluoride, at a net charge of −1", "what_changes": "the element M", "about": "These values are gathered from the members' own records, and the series may have further members that aren't given here. A pair of members is compared in the methods that have both. The methods disagree on it if two put it in opposite orders, each by more than any stated margin, and it's otherwise too close to tell if one is within that margin. Signs are counted likewise. A percentage is null where the mean size is within the margin. Agreement between methods doesn't show that they're right.", "quantities": [{"quantity": "log₁₀ K of exchange, with no outer waters", "methods_and_checks": ["Single points in def2-TZVPD and SMD water, with any CCSD(T) in a local approximation (DLPNO) and near its basis limit, on B3LYP-D4's structures and vibrations of the lowest forms that a learned potential proposed, at 25 °C. Each species' form was chosen by ωB97M-V, allowing for outer waters, and so needn't be its lowest without them, or in another method. We found too few measured constants of this sort to check it. As a rough guide, this is the check of our binding constants. Against 553 binding constants that were measured, or follow from measured constants, ωB97M-V's values with no outer waters were 9.3 powers of ten off on average (185% of their mean size), with a mean error of +9.3.", {"for": ["Mo", "W"], "about": "The local approximation can err more for a metal's oxo ions than for other species. On seven such reactions it was within 0.04 eV of canonical CCSD(T) for four, and off by 1.0, 2.2 and 2.3 powers of ten for the rest, the last being for HMnO₄'s pKa with no outer waters, which it puts at −2.0 against the canonical −4.3 (about 50% off)."}], "members": [{"member": "Mo", "note": "[MoOF₅]⁻ + HF ⇌ [MoF₆(OH)]⁻.", "ωB97M-V": -19.7, "PBE0-D3(BJ)": -19.5, "r²SCAN-D4": -14.7, "LC-ωPBE-D3(BJ)": -21.2, "CCSD(T)": -26.7}, {"member": "Te", "note": "[TeOF₅]⁻ + HF ⇌ [TeF₆(OH)]⁻.", "ωB97M-V": -10.6, "PBE0-D3(BJ)": -11.9, "r²SCAN-D4": -9.4, "LC-ωPBE-D3(BJ)": -11.2, "CCSD(T)": -13.8}, {"member": "W", "note": "[WOF₅]⁻ + HF ⇌ [WF₆(OH)]⁻.", "ωB97M-V": -11.9, "PBE0-D3(BJ)": -12.3, "r²SCAN-D4": -8.7, "LC-ωPBE-D3(BJ)": -13.0}]}, {"quantity": "the product's shortest bond from the centre to that ligand, in Å", "methods_and_checks": ["B3LYP-D4 in C-PCM water, with no outer waters. Each species' form was chosen by ωB97M-V, allowing for outer waters, and so needn't be its lowest without them, or in another method."], "members": [{"member": "Mo", "note": "In [MoF₆(OH)]⁻.", "B3LYP-D4": 1.896}, {"member": "Te", "note": "In [TeF₆(OH)]⁻.", "B3LYP-D4": 1.914}, {"member": "W", "note": "In [WF₆(OH)]⁻.", "B3LYP-D4": 1.914}]}]}